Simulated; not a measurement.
{"material": "amorphous Si₇₃Ca₂₇ oxide", "family": "silicate glasses and oxynitrides", "design": {"base": "Si", "second": "Ca", "second_percent": 27, "third": null, "third_percent": 0, "fourth": null, "fourth_percent": 0, "nitrogen": 0}, "nominal_atomic_percent": {"Ca": 9.89, "O": 63.37, "Si": 26.74}, "method": "One cell of this glass, which learned potentials quenched from the melt and DFT then relaxed. One cell's values scatter about the glass's. Springs kept the hot anions from pairing. So fast a quench leaves more disorder than a real glass has, and the composition may really crystallise or unmix. VASP then calculated the cells in r²SCAN+rVV10 at one k-point, without spin. A cell counts as relaxed if no force is over 0.15 eV/Å. A learned potential proposes how the ions follow a strain or a field, and directions in which it slides are pinned. That can leave one cell's modulus a fifth too high. The moduli are Voigt's averages, an upper bound. Neighbours are counted within 1.32 times the cation's usual distance to its three nearest anions, and their means are over the cations. The mean bond length averages each kind of bond's median. The formation energy is from the elements' crystals and molecules, whose runs had their own cutoff and k-meshes, with no correction. The electrons' responses are plain r²SCAN's. The spectrum is of independent electrons on a finer mesh, with the empty bands raised by HSE06's shift. Tauc's line is fitted where α is 30,000 to 200,000 per cm, and no gap is given where it ends well below the cells' lowest transitions. The index is at 633 nm, from ε∞ in a finite field, with that spectrum's dispersion.", "check_against_measurements": {"summary": "Against measurements on dense films and bulk glasses of oxides and oxynitrides, this method's mean error, and its root-mean-square error in a change, were: density 1% low and 5% (45 cases); Young's modulus 18% low and 21% (29 cases); index 1% high and 3% (34 cases); dielectric constant κ 3% low and 37% (76 cases); Tauc gap 13% low and 23% (31 cases, and 1 with no value). Over amorphous materials of all sorts, they were 1% high and 2% for 50 bond lengths, and 1% high and 13% for 53 coordination numbers. No formation energy or thermal conductivity was compared.", "properties": {"density": {"bar": "met", "least_change_taken_as_resolved": "12%"}, "Young's modulus": {"bar": "missed, with an error in a change of 21% (23% among films), against a bar of 11% and 64% for predicting no change", "least_change_taken_as_resolved": "26%"}, "refractive index": {"bar": "missed, with an error in a change of 4.1% among films, against a bar of 3.5% and 19% for predicting no change", "least_change_taken_as_resolved": "7%"}, "dielectric constant κ": {"bar": "missed, with an error in a change of 37% (45% among films), against a bar of 15% and 90% for predicting no change", "least_change_taken_as_resolved": "57%"}, "Tauc gap": {"bar": "missed, with an error in a change of 23%, against a bar of 9% and 39% for predicting no change", "least_change_taken_as_resolved": "26%"}, "mean bond length": {"bar": "missed, with an error in a change of 2.7% among films, against a bar of 2% and 22% for predicting no change", "least_change_taken_as_resolved": "4%"}, "mean coordination number": {"bar": "missed, with an error in a change of 13% (15% among films), against a bar of 10% and 69% for predicting no change", "least_change_taken_as_resolved": "17%"}}}, "atoms_in_the_cell": {"Ca": 10, "O": 64, "Si": 27}, "density_g_per_cm3": 2.629, "youngs_modulus_gpa": 64.398, "mean_coordination": 4.568, "mean_bond_length_angstrom": 1.882, "formation_energy_ev_per_atom": -3.069, "static_dielectric_constant": 6.304, "refractive_index": 1.576, "tauc_gap_ev": 6.614, "bulk_modulus_gpa": 59.64, "shear_modulus_gpa": 24.392, "electronic_dielectric_constant": 2.451, "hse06_gap_between_levels_at_gamma_ev": 5.633, "failures": [], "structure_from_the_learned_potential": {"cubic_cell_side_angstrom": 11.137, "positions_angstrom": {"Ca": [[10.863, 5.136, 2.408], [5.204, 10.941, 9.177], [10.471, 8.697, 3.692], [7.706, 6.149, 4.824], [9.591, 5.44, 9.789], [1.12, 10.774, 9.423], [0.647, 10.084, 6.25], [7.255, 3.253, 10.401], [8.153, 0.142, 6.321], [2.462, 6.624, 4.783]], "O": [[9.247, 3.24, 9.42], [2.048, 0.256, 7.358], [1.479, 8.922, 0.079], [4.0, 4.495, 2.5], [1.34, 4.18, 9.807], [7.065, 8.051, 6.469], [1.664, 4.67, 3.649], [2.144, 9.119, 4.815], [4.022, 9.113, 0.85], [0.362, 0.667, 0.079], [10.135, 8.762, 10.605], [4.833, 8.342, 7.938], [10.639, 4.495, 6.397], [8.49, 8.247, 3.183], [6.324, 10.377, 7.296], [8.896, 4.607, 0.919], [6.647, 2.164, 6.148], [10.17, 6.187, 4.332], [4.634, 6.591, 1.196], [8.452, 7.776, 8.86], [8.391, 3.816, 5.21], [11.114, 7.321, 1.664], [4.47, 1.454, 7.694], [2.249, 2.854, 7.474], [10.291, 1.259, 2.447], [8.209, 1.388, 4.33], [3.836, 4.38, 11.036], [6.459, 5.37, 6.769], [10.598, 2.452, 4.668], [6.147, 4.289, 4.486], [9.393, 9.323, 6.778], [9.112, 0.571, 8.985], [6.792, 1.09, 10.175], [0.58, 7.013, 6.232], [6.214, 8.448, 2.058], [0.253, 1.866, 8.754], [3.247, 10.24, 9.823], [10.225, 10.906, 4.674], [7.64, 3.321, 2.845], [2.587, 2.207, 10.09], [3.367, 7.568, 9.982], [0.092, 6.435, 8.765], [4.81, 5.817, 8.711], [3.035, 2.199, 3.039], [0.987, 8.897, 8.096], [4.489, 3.705, 6.404], [3.938, 10.873, 3.591], [7.388, 6.07, 2.522], [9.506, 2.119, 6.986], [5.993, 3.435, 8.467], [1.749, 3.666, 1.287], [8.904, 0.351, 0.529], [5.618, 1.853, 3.854], [10.738, 9.89, 1.721], [7.641, 9.805, 10.149], [3.356, 1.453, 5.393], [6.197, 4.429, 0.951], [4.806, 9.212, 5.436], [7.366, 5.346, 9.399], [4.471, 6.198, 5.258], [9.125, 6.628, 6.657], [2.609, 6.821, 7.621], [8.081, 7.585, 0.437], [3.853, 8.178, 3.242]], "Si": [[3.031, 8.967, 10.727], [3.643, 9.44, 4.31], [7.616, 7.649, 2.024], [2.585, 3.725, 2.751], [1.033, 7.324, 7.884], [4.683, 4.995, 1.145], [5.732, 9.004, 6.742], [10.429, 0.315, 1.144], [8.562, 8.488, 10.311], [3.91, 7.133, 8.527], [9.762, 3.251, 5.804], [9.813, 1.166, 3.981], [9.784, 2.023, 8.602], [1.556, 2.804, 8.913], [2.416, 3.613, 10.945], [4.099, 1.338, 3.952], [8.555, 8.065, 7.238], [4.68, 8.061, 1.854], [5.26, 4.919, 5.668], [10.459, 6.038, 5.905], [8.116, 0.224, 10.279], [5.475, 2.627, 7.134], [0.037, 8.62, 0.743], [7.046, 2.773, 4.394], [6.219, 5.101, 8.362], [7.598, 4.572, 1.859], [2.968, 1.462, 6.937]]}}, "structure_relaxed_by_dft": {"cubic_cell_side_angstrom": 11.13, "positions_angstrom": {"Ca": [[10.85, 5.133, 2.402], [5.201, 10.935, 9.17], [10.485, 8.69, 3.685], [7.706, 6.138, 4.824], [9.6, 5.423, 9.793], [1.123, 10.776, 9.418], [0.644, 10.085, 6.25], [7.248, 3.254, 10.406], [8.146, 0.138, 6.309], [2.463, 6.61, 4.801]], "O": [[9.237, 3.223, 9.435], [2.038, 0.271, 7.352], [1.474, 8.922, 0.071], [3.988, 4.504, 2.5], [1.331, 4.186, 9.796], [7.055, 8.04, 6.465], [1.656, 4.666, 3.658], [2.13, 9.113, 4.813], [4.028, 9.115, 0.845], [0.363, 0.682, 0.069], [10.117, 8.747, 10.599], [4.826, 8.34, 7.935], [10.634, 4.486, 6.41], [8.496, 8.229, 3.199], [6.32, 10.373, 7.288], [8.894, 4.618, 0.918], [6.639, 2.152, 6.138], [10.167, 6.162, 4.33], [4.645, 6.597, 1.186], [8.431, 7.758, 8.856], [8.383, 3.811, 5.217], [11.109, 7.318, 1.669], [4.461, 1.46, 7.697], [2.25, 2.872, 7.448], [10.288, 1.263, 2.445], [8.209, 1.386, 4.329], [3.829, 4.39, 11.028], [6.461, 5.369, 6.766], [10.595, 2.445, 4.673], [6.141, 4.284, 4.478], [9.384, 9.318, 6.787], [9.13, 0.55, 8.985], [6.798, 1.098, 10.14], [0.577, 7.016, 6.228], [6.211, 8.453, 2.086], [0.26, 1.876, 8.739], [3.243, 10.242, 9.811], [10.221, 10.89, 4.672], [7.649, 3.32, 2.846], [2.598, 2.215, 10.068], [3.361, 7.565, 9.98], [0.087, 6.432, 8.754], [4.813, 5.813, 8.713], [3.037, 2.195, 3.032], [0.993, 8.898, 8.094], [4.489, 3.711, 6.402], [3.932, 10.862, 3.58], [7.375, 6.068, 2.526], [9.489, 2.113, 6.991], [6.0, 3.434, 8.46], [1.744, 3.667, 1.286], [8.896, 0.35, 0.53], [5.625, 1.848, 3.839], [10.726, 9.888, 1.713], [7.628, 9.796, 10.142], [3.376, 1.454, 5.387], [6.191, 4.421, 0.959], [4.795, 9.202, 5.428], [7.376, 5.343, 9.399], [4.482, 6.212, 5.258], [9.117, 6.622, 6.649], [2.606, 6.814, 7.613], [8.058, 7.582, 0.447], [3.834, 8.168, 3.234]], "Si": [[3.029, 8.968, 10.719], [3.63, 9.434, 4.303], [7.61, 7.648, 2.037], [2.579, 3.721, 2.754], [1.033, 7.324, 7.875], [4.679, 5.0, 1.145], [5.723, 8.996, 6.733], [10.427, 0.322, 1.14], [8.544, 8.472, 10.305], [3.908, 7.125, 8.526], [9.756, 3.244, 5.809], [9.812, 1.161, 3.978], [9.782, 2.014, 8.603], [1.562, 2.814, 8.894], [2.41, 3.618, 10.935], [4.106, 1.333, 3.939], [8.543, 8.053, 7.238], [4.679, 8.064, 1.856], [5.261, 4.923, 5.661], [10.455, 6.028, 5.908], [8.115, 0.219, 10.27], [5.472, 2.627, 7.13], [0.035, 8.615, 0.737], [7.045, 2.768, 4.392], [6.225, 5.102, 8.359], [7.595, 4.571, 1.864], [2.967, 1.471, 6.924]]}}, "run_times": ["melt and quench on the learned potential PET-MAD-S 1.6 (with VASP's single points, to correct its pressure), 6 runs (101 atoms): 3,902 to 9,872 s each on 4 vCPUs (AMD EPYC, Intel Xeon).", "r²SCAN+rVV10 relaxation in VASP, 6 runs (101 atoms): 235 to 771 s each on 16 vCPUs (AMD EPYC, Intel Xeon).", "r²SCAN response to a field in VASP, 4 runs (101 atoms): 751 to 2,010 s each on 16 vCPUs (AMD EPYC, Intel Xeon).", "r²SCAN+rVV10 force constants in VASP, 4 runs (101 atoms): 552 to 826 s each on 16 vCPUs (AMD EPYC).", "r²SCAN+rVV10 elastic constants in VASP, 6 runs (101 atoms): 767 to 1,436 s each on 16 vCPUs (AMD EPYC, Intel Xeon).", "HSE06 levels in VASP, 4 runs (101 atoms): 152 to 303 s each on 16 vCPUs (AMD EPYC, Intel Xeon).", "r²SCAN optical spectrum in VASP, 4 runs (101 atoms): 386 to 849 s each on 16 vCPUs (AMD EPYC, Intel Xeon).", "r²SCAN response to a field in VASP (again, by damped steps, as the Born charges had missed their sum rule), 2 runs (101 atoms): 1,971 to 3,770 s each on 16 vCPUs (AMD EPYC)."]}